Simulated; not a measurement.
{"formula": "TlIrTeO6", "space_group": "Imma", "property": "relaxed structure and formation energy", "method": {"name": "r²SCAN", "program": "Our DFT code, and our DFT code for spin–orbit coupling, in r²SCAN's locally collinear form", "known_error": "On oxides and halides in our tests, it missed measured formation enthalpies by 0.07 eV per atom and volumes by 1% on average. Its competing phases and elements may have used any of our builds. Put on one zero, their energies agreed within 0.13 meV per atom in nine of ten, but about one magnetic run in fifty ended in another state."}, "notes": ["The values with spin–orbit coupling rest on a further run, with no atom moved and the spins started along c. All the others leave it out. In our tests on six compounds, our DFT code and VASP differed by 0.01 eV per atom on average in the coupling's effect on the formation energy.", "The hull is built from a list of measured and predicted phases of these elements, in the same method. Most of those were relaxed by a learned potential and then loosely by DFT, which in a few left the potential's cell as it was.", "In our tests the cohesive energies of 22 transition metals missed by 0.4 eV per atom on average, and a compound carries its elements' errors in proportion.", "Without spin–orbit coupling, which lowers free atoms of Tl, Pb, Bi and Po, the cohesive energy is too high.", "A label such as O1 counts that element's sites, in the structure's order.", "The formation energy is relative to hcp Tl, fcc Ir, trigonal Te and O₂ molecules.", "Our list of phases has no other structure of this formula, so none was compared.", "The magnetic orders were compared without spin–orbit coupling, which is strong on Ir, and can change which is lowest.", "r²SCAN can choose the wrong magnetic order, or give one to a crystal that really has none."], "caution": "Some of these results are doubtful; see the notes after them.", "values": {"formation_energy_eV_per_atom": -0.928, "energy_above_hull_meV_per_atom": 44, "cohesive_energy_eV_per_atom": 4.1, "band_gap_eV": 0.28, "gap_is_direct": false, "least_direct_gap_eV": 0.3, "density_g_per_cm3": 8.03, "volume_Å3_per_atom": 14.24, "magnetic_order": "antiferromagnetic", "kind_of_order_is_decided_in_this_method": true, "net_moment_μB_per_formula_unit": 0.0, "formation_energy_with_spin_orbit_eV_per_atom": -0.913, "band_gap_with_spin_orbit_eV": 0.31, "dimensions_of_bonding": 3, "is_polar": false, "nearest_neighbours_Å": {"Ir–O": 1.9, "Te–O": 1.92, "Tl–O": 3.01}, "neighbours": {"Tl": "6 O (4 at 3.01, 1 at 3.02 and 1 at 3.12 Å) [TlO₆ octahedron; 12 more O at 3.56 to 3.66 Å]", "Ir": "6 O (2 at 1.90 and 4 at 1.97 Å) [IrO₆ octahedron, angles 83 to 97°]", "Te": "6 O (4 at 1.92 and 2 at 1.94 Å) [TeO₆ octahedron, angles 86 to 94°]", "O1": "2 Ir at 1.90 Å (136° apart) and 1 Tl at 3.02 Å", "O2": "2 Te at 1.94 Å (137° apart) and 1 Tl at 3.12 Å", "O3": "1 Te at 1.92 Å, 1 Ir at 1.97 Å (Te–O–Ir 133°) and 1 Tl at 3.01 Å"}, "shortest_distances_of_other_pairs_Å": {"Ir–Ir": 3.52}, "lowest_mixture_of_other_formulas": [{"formula": "IrO2", "space_group": "P4_2/mnm", "share_of_atoms": 0.333, "formation_energy_eV_per_atom": -0.949, "structure_is_from": "the Materials Project"}, {"formula": "TlTe2O6", "space_group": "C2/m", "share_of_atoms": 0.333, "formation_energy_eV_per_atom": -1.019, "structure_is_by_analogy": true}, {"formula": "Tl2TeO6", "space_group": "P321", "share_of_atoms": 0.333, "formation_energy_eV_per_atom": -0.948, "structure_is_from": "the Materials Project"}], "energy_above_that_mixture_meV_per_atom": 44}, "structure": {"cell": {"a": 7.044, "b": 7.229, "c": 10.071}, "sites": [["Tl", "4e", 0, 0.25, 0.6204], ["Ir", "4c", 0.25, 0.25, 0.25], ["Te", "4a", 0, 0, 0], ["O", "4e", 0, 0.25, 0.3203], ["O", "4e", 0, 0.25, 0.9299], ["O", "16j", 0.2002, 0.0469, 0.1251]], "relaxed_in": "r²SCAN", "before_relaxation": {"source": "a calculated one from the Alexandria database", "space_group": "Imma", "cell": {"a": 7.159, "b": 7.326, "c": 10.233}, "sites": [["Tl", "4e", 0, 0.25, 0.6169], ["Ir", "4c", 0.25, 0.25, 0.25], ["Te", "4a", 0, 0, 0], ["O", "4e", 0, 0.25, 0.3161], ["O", "4e", 0, 0.25, 0.9267], ["O", "16j", 0.2028, 0.0482, 0.124]]}}, "notes_on_the_results": {"notes": ["DFT reaches this structure both by itself and after a learned potential has taken the relaxation's first steps. No distortion of lower symmetry was looked for, except any that an order of spins or orbitals brings, so the crystal may be unstable against one.", "Through its 6 O, Tl shares corners with 6 Ir and 6 Te. Through its 6 O, Ir shares corners with 6 Tl, 2 Ir (Ir–O–Ir 136°) and 4 Te. Through its 6 O, Te shares corners with 6 Tl, 4 Ir and 2 Te (Te–O–Te 137°).", "The band gap is indirect, from a point near k = (0.39, 0, 0.3) to the zone-boundary point k = (0.5, 0, 0.5). At their nearest, the two edges' k-points lie 0.16 Å⁻¹ apart. The least direct gap lies at a point near k = (0.49, 0, 0.42). Here k is in the reciprocal axes of the conventional cell.", "Spin–orbit coupling changes the gap by at most a third, and on average narrows the direct gaps by under a third of the least one, so the bands are taken not to be inverted by it.", "Without a U, the gap in r²SCAN of a compound with moments on an open d shell can be several times too narrow.", "The two runs' gaps are 0.31 eV with the coupling and 0.29 eV without it. The gap with the coupling is given as it stands, so its difference from the ground state's own gap includes the change of PAW data.", "With spin–orbit coupling, Ir's spin density can point many ways within each atom, and r²SCAN has no unique form for that. The run with it takes the locally collinear form, which follows the spin's direction at each point. The gap and Ir's spin can depend strongly on that choice, and on the code. The projected form, which is our DFT code's default and takes only the spin along one axis, tends to give narrower gaps, and the multicollinear form wider ones. None is known to be the most accurate. We haven't tested this form's energies or densities of states against another code."]}, "run_times": {"relaxation_and_ground_state": ["The learned potential PET-MAD, first guess at the structure, which DFT may not use (18 atoms): 23 s on 4 vCPUs (AMD EPYC).", "Our DFT code, r²SCAN single point, 4 runs (18 atoms): from 20 s (5×5×5 k-mesh, light settings) to 33 s (48 k-points, spin-polarised) on 4 vCPUs (Intel Xeon), summing to 1.7 min.", "Our DFT code, r²SCAN single point, 9 runs (spin-polarised, light settings): from 11 s (18 atoms, 5×5×5 k-mesh) to 35 s (18 atoms, 128 k-points) on 16 vCPUs (Intel Xeon), summing to 4.0 min.", "Our DFT code, r²SCAN relaxation, 8 runs (spin-polarised): from 22 s (18 atoms, 7×7×7 k-mesh, 2 steps) to 64 s (18 atoms, 7×7×7 k-mesh, 5 steps) on 16 vCPUs (Intel Xeon), summing to 5.0 min.", "Our DFT code, r²SCAN single point with band energies, 3 runs (18 atoms, 144 k-points, spin-polarised): from 34 s (bands at 32 k-points) to 59 s (bands at 60 k-points) on 16 vCPUs (Intel Xeon), summing to 2.4 min.", "Our DFT code, r²SCAN single point with band energies (18 atoms, 48 k-points, bands at 18 k-points, spin-polarised): 18 s on 16 vCPUs (Intel Xeon).", "Our DFT code, r²SCAN+SOC single point with band energies (18 atoms, 48 k-points, bands at 18 k-points, with a search for the band edges over many further k-points): 2.7 min on 16 vCPUs (Intel Xeon).", "Together these used 4.0 vCPU-hours."]}}